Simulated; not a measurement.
{"formula": "CsRbTiS3", "space_group": "C2/m", "property": "refractive index and optical absorption", "method": {"name": "r²SCAN+rVV10 by independent particles, moved to HSE06's gap, without excitons, local fields, phonons or spin–orbit coupling", "program": "dft", "known_error": "In our tests on 54 crystals with direct gaps over 1.2 eV, it missed the refractive index measured below the gap by 3% on average, while Abbe numbers were about a quarter too high, and absorption near the edge was often only half the measured."}, "notes": ["The onsets share the error of HSE06's gap. In our tests on 150 semiconductors to which it gave 1 to 4 eV, HSE06 missed the measured gap by 0.3 eV on average, and was up to about 1 eV too narrow in ionic ones.", "Coordinates of k are in the reciprocal axes of the conventional cell.", "The remaining notes are on the crystal's structure and ground state.", "The gap in r²SCAN+rVV10 is typically 20 to 30% too narrow, by our tests."], "values": {"refractive_index_at_long_wavelengths": 2.02, "electronic_permittivity": 4.08, "refractive_index_at_589_nm": 2.14, "refractive_index_at_589_nm_by_polarisation": {"along b": 2.0, "at 7° from a": 2.2, "nearly perpendicular to the ab plane": 2.23}, "birefringence_at_long_wavelengths": 0.194, "birefringence_at_589_nm": 0.23, "abbe_number": null, "onset_of_direct_absorption_at_1_per_μm_eV": 2.65, "onset_above_band_gap_eV": 0.12, "onset_of_direct_absorption_at_10_per_μm_eV": 3.61, "direct_absorption_at_589_nm_per_μm": 0, "efficiency_of_an_ideal_solar_cell_0.5_μm_thick_by_direct_absorption_percent": 9.0}, "structure": {"cell": {"a": 13.697, "b": 7.039, "c": 9.911, "beta": 125.55}, "sites": [["Cs", "4i", 0.1949, 0, 0.8185], ["Rb", "4i", 0.4198, 0, 0.6442], ["Ti", "4i", 0.1191, 0, 0.1834], ["S", "4g", 0, 0.2442, 0], ["S", "4i", 0.1203, 0, 0.4061], ["S", "4i", 0.3013, 0, 0.2423]], "relaxed_in": "r²SCAN+rVV10", "starting_structure": "a guess, made by putting other elements into another crystal's structure, and relaxing or resizing it with learned potentials"}, "ground_state": {"method": "r²SCAN+rVV10", "program": "dft", "energy_above_hull_meV_per_atom": 23, "magnetic_order": "none"}, "notes_on_the_results": {"notes": ["Every transition is moved up by 0.77 eV, which makes the least direct gap 2.55 eV, as in HSE06. That is also its band gap, to within 0.02 eV.", "The transition across r²SCAN+rVV10's least direct gap, at the zone-boundary point k = (1, 0, 0), is weak: its Kane energy 2|p|²/m is 0.01 eV, as a mean over polarisations. The first transition at that point whose mean Kane energy is 1 eV or more lies 1.99 eV higher.", "Some polarisation reaches 1 per μm at 2.60 eV, and at 3.56 eV all of them do, a spread of 0.96 eV. The first polarisation lies nearly perpendicular to the ab plane and the last at 21° from a, 61° apart. In between, the strongest absorption falls back to 1.3 per μm, at 2.82 eV.", "Up to 10 eV, the mean ε₂, smoothed by 0.1 eV, has 7 peaks, of which the lowest in energy and the most prominent are 0.60 at 3.0 eV, 7.4 at 4.5 eV, 4.2 at 5.3 eV and 4.0 at 5.9 eV.", "The mean index rises by 0.1419 from 656 to 486 nm, for an Abbe number of 8.1, which doesn't count, since the crystal absorbs at or near those wavelengths.", "Sunlight (AM1.5G) offers 5.8 mA/cm² above the band gap of 2.54 eV, of which a film 500 nm thick on a mirror, with no reflection at its front, absorbs 4.4. With only the radiative loss of a perfect absorber with that gap, a film's efficiency would be 9.0%."]}, "run_times": {"this_property": ["HSE06 single point with band energies (12 atoms, 30 k-points, bands at 4 k-points): 25 s on 16 vCPUs (Intel Xeon).", "r²SCAN+rVV10 single point with independent-particle optics (12 atoms, 45 k-points, 126 bands, k·p interpolation between the k-points): 1.7 min on 4 vCPUs (Intel Xeon).", "r²SCAN+rVV10 single point with independent-particle optics (12 atoms, 45 k-points, 1 k-point for the optics, 34 empty bands): 58 s on 4 vCPUs (Intel Xeon).", "Together these used 17 vCPU-minutes."]}}